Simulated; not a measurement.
{"formula": "BaBiTeO6", "space_group": "P312", "property": "electric field gradients and quadrupole couplings", "method": {"name": "r²SCAN", "program": "dft", "known_error": "In our tests on 74 crystals, none a known magnet or with a U, 83 quadrupole couplings lay typically 10% from the measured ones, but small ones can be far off, and in four salts with nearly degenerate d orbitals Fe's Mössbauer splittings were mostly 1.6 to 3 times too large."}, "notes": ["The gradients are for atoms at rest. Vzz is the tensor's principal value of largest size. A coupling is the size of eQVzz/h, for the isotope's tabulated quadrupole moment Q (Stone, IAEA, INDC(NDS)-0833, 2021, and for Bi arXiv:2503.19488). The gradients are calculated with harder PAW data than usual, which can change the gradients at elements other than Bi by about a tenth.", "Spin–orbit coupling is left out, which can move the gradients at and beside Bi and Te. In our tests it moved some heavy elements' by next to nothing, and Bi's in Bi₂Se₃ by over half.", "The gradients are those of the magnetic state, whose order, uneven filling of the orbitals or slight distortion can give a site a gradient or an asymmetry that the structure's symmetry forbids. Where it makes a site's atoms differ, the largest is given. An NQR line leaves out the hyperfine field of that order, which would split it.", "The remaining notes are on the crystal's structure and ground state.", "Without a U, r²SCAN can turn an insulating oxide or halide with moments into a metal.", "r²SCAN can give a metal moments that are too large, or that the real one lacks, and can choose the wrong order.", "By the formula's charges, its Bi or Te has a partly filled s shell, so in the real crystal those ions may split into two valences, and have no moments. In our tests the lowest forms of BaBiO₃, SrBiO₃ and BiO₂ had two Bi sites and no moments."], "caution": "Some of these results are doubtful; see the notes after them.", "values": {"sites": {"Ba": {"Vzz_1e21_V_per_m2": -6.93, "asymmetry": 0.0, "isotope": "137Ba", "quadrupole_coupling_size_MHz": 39.5, "highest_NQR_line_MHz": 19.8}, "Bi": {"Vzz_1e21_V_per_m2": 15.7, "asymmetry": 0.0, "Vzz_axis": "along c", "isotope": "209Bi", "quadrupole_coupling_size_MHz": 160, "highest_NQR_line_MHz": 26.7}, "Te": {"Vzz_1e21_V_per_m2": 2.12, "asymmetry": 0.0}, "O": {"Vzz_1e21_V_per_m2": 10.5, "asymmetry": 0.69, "isotope": "17O", "quadrupole_coupling_size_MHz": 6.5, "highest_NQR_line_MHz": 1.81}}}, "structure": {"cell": {"a": 5.614, "c": 5.653}, "sites": [["Ba", "1a", 0, 0, 0], ["Bi", "1d", "1/3", "2/3", 0.5], ["Te", "1f", "2/3", "1/3", 0.5], ["O", "6l", 0.3985, 0.0393, 0.6996]], "relaxed_in": "r²SCAN", "starting_structure": "a calculated one from the Alexandria database"}, "ground_state": {"method": "r²SCAN", "program": "dft", "energy_above_hull_meV_per_atom": 61, "magnetic_order": "ferromagnetic", "kind_of_order_is_decided_in_this_method": false}, "notes_on_the_results": {"notes": ["By Löwdin's projections, Bi's p orbital along the axis of Vzz holds 0.52 electrons, and the two across it 0.55 each on average. These counts move charge from anions to cations, so they compare only between sites with like neighbours, and to about 0.03 electron. In our tests an imbalance of under 0.2 electron followed the gradient poorly.", "At Ba, Te and O, a coarser mesh of k-points may change the gradient by up to a quarter, or by 0.04 × 10²¹ V/m² where it is small.", "The remaining notes are on the crystal's structure and ground state.", "The magnetic order is undecided, since no order with opposed spins was tried."]}, "run_times": {"this_property": ["r²SCAN single point with electric field gradients, 2 runs (9 atoms, spin-polarised, 800 eV cutoff): 77 s (1,500 k-points) and 4.3 min (15×15×15 k-mesh) on 16 vCPUs (Intel Xeon).", "r²SCAN single point (9 atoms, 9×9×9 k-mesh, spin-polarised): 58 s on 16 vCPUs (Intel Xeon).", "Together these used 1.7 vCPU-hours."]}}